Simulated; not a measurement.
{"formula": "Ag2SiS3", "space_group": "P2_1/c", "property": "shifts of the vibrations at Γ with pressure", "method": {"name": "harmonic modes at Γ, from force constants by perturbation theory in r²SCAN, in cells with 2% less and more volume, with the shape and atoms relaxed", "program": "The DFT code, with our own scripts for the modes and their slopes", "known_error": "In our tests on 14 insulators without moments, half of 62 measured slopes, all under 10 cm⁻¹ per GPa, were met within 0.4, and nine in ten within 1.1."}, "notes": ["A Grüneisen parameter is −d ln ν/d ln V, and a slope is that times the frequency over the bulk modulus, both at zero pressure and 0 K.", "Under 50 cm⁻¹ neither a Grüneisen parameter nor a slope counts as a value, since a small error in the forces can change them much.", "In our tests, two codes' Grüneisen parameters differed by up to 0.15 for lines above 170 cm⁻¹, and mostly by up to 0.4 for those from 90 to 150, and none under 90 was compared. For a line near 90 cm⁻¹ that pressure softens fast, they were −5.9 and −4.4.", "Polar modes are taken at their transverse frequencies.", "The cell's angles change too, so the axes' changes needn't add up to the volume's.", "The remaining notes are on the crystal's structure and ground state.", "r²SCAN puts Cu's and Ag's filled d levels too high, so such a compound's gap is typically 0.6 to 1.1 eV too narrow, and can close."], "caution": "The crystal's structure or ground state is in some doubt; see the notes after the results.", "structure": {"cell": {"a": 6.64, "b": 6.655, "c": 13.234, "beta": 118.14}, "sites": [["Ag", "4e", 0.0109, 0.1094, 0.3932], ["Ag", "4e", 0.2572, 0.5299, 0.7519], ["Si", "4e", 0.3441, 0.6547, 0.4992], ["S", "4e", 0.0582, 0.7493, 0.3481], ["S", "4e", 0.3483, 0.1704, 0.0204], ["S", "4e", 0.3896, 0.7024, 0.1494]], "relaxed_in": "r²SCAN", "starting_structure": "a calculated one from the Materials Project"}, "values": {"highest_mode_slope_cm-1_per_GPa": 6.0, "highest_mode_gruneisen_parameter": 0.42, "least_gruneisen_parameter_of_modes_from_50_cm-1": -0.21, "modes": [{"frequency_cm-1": 27, "symmetry": "Au", "allowed_in": "infrared", "gruneisen_parameter": null, "slope_cm-1_per_GPa": null, "kinetic_energy_and_motion": "Ag 92%"}, {"frequency_cm-1": 30, "symmetry": "Bg", "allowed_in": "Raman", "gruneisen_parameter": null, "slope_cm-1_per_GPa": null, "kinetic_energy_and_motion": "Ag 84%"}, {"frequency_cm-1": 31, "symmetry": "Ag", "allowed_in": "Raman", "gruneisen_parameter": null, "slope_cm-1_per_GPa": null, "kinetic_energy_and_motion": "Ag 94%"}, {"frequency_cm-1": 35, "symmetry": "Bu", "allowed_in": "infrared", "gruneisen_parameter": null, "slope_cm-1_per_GPa": null, "kinetic_energy_and_motion": "Ag 80%, S 16%"}, {"frequency_cm-1": 35, "symmetry": "Ag", "allowed_in": "Raman", "gruneisen_parameter": null, "slope_cm-1_per_GPa": null, "kinetic_energy_and_motion": "Ag 93%"}, {"frequency_cm-1": 35, "symmetry": "Au", "allowed_in": "infrared", "gruneisen_parameter": null, "slope_cm-1_per_GPa": null, "kinetic_energy_and_motion": "Ag 89%"}, {"frequency_cm-1": 39, "symmetry": "Bu", "allowed_in": "infrared", "gruneisen_parameter": null, "slope_cm-1_per_GPa": null, "kinetic_energy_and_motion": "Ag 80%, S 16%"}, {"frequency_cm-1": 40, "symmetry": "Bg", "allowed_in": "Raman", "gruneisen_parameter": null, "slope_cm-1_per_GPa": null, "kinetic_energy_and_motion": "Ag 86%"}, {"frequency_cm-1": 40, "symmetry": "Ag", "allowed_in": "Raman", "gruneisen_parameter": null, "slope_cm-1_per_GPa": null, "kinetic_energy_and_motion": "Ag 80%, S 18%"}, {"frequency_cm-1": 43, "symmetry": "Au", "allowed_in": "infrared", "gruneisen_parameter": null, "slope_cm-1_per_GPa": null, "kinetic_energy_and_motion": "Ag 81%, S 15%"}, {"frequency_cm-1": 47, "symmetry": "Bg", "allowed_in": "Raman", "gruneisen_parameter": null, "slope_cm-1_per_GPa": null, "kinetic_energy_and_motion": "Ag 92%"}, {"frequency_cm-1": 50, "symmetry": "Ag", "allowed_in": "Raman", "gruneisen_parameter": null, "slope_cm-1_per_GPa": null, "kinetic_energy_and_motion": "Ag 88%"}, {"frequency_cm-1": 61, "symmetry": "Bu", "allowed_in": "infrared", "gruneisen_parameter": 2.2, "slope_cm-1_per_GPa": 3.3, "kinetic_energy_and_motion": "Ag 89%"}, {"frequency_cm-1": 61, "symmetry": "Bg", "allowed_in": "Raman", "gruneisen_parameter": 2.0, "slope_cm-1_per_GPa": 2.9, "kinetic_energy_and_motion": "Ag 90%"}, {"frequency_cm-1": 61, "symmetry": "Ag", "allowed_in": "Raman", "gruneisen_parameter": 2.0, "slope_cm-1_per_GPa": 3.0, "kinetic_energy_and_motion": "Ag 89%"}, {"frequency_cm-1": 65, "symmetry": "Au", "allowed_in": "infrared", "gruneisen_parameter": 2.8, "slope_cm-1_per_GPa": 4.4, "kinetic_energy_and_motion": "Ag 91%"}, {"frequency_cm-1": 67, "symmetry": "Bg", "allowed_in": "Raman", "gruneisen_parameter": 1.7, "slope_cm-1_per_GPa": 2.8, "kinetic_energy_and_motion": "Ag 98%"}, {"frequency_cm-1": 74, "symmetry": "Au", "allowed_in": "infrared", "gruneisen_parameter": 2.1, "slope_cm-1_per_GPa": 3.8, "kinetic_energy_and_motion": "Ag 88%"}, {"frequency_cm-1": 76, "symmetry": "Ag", "allowed_in": "Raman", "gruneisen_parameter": 1.5, "slope_cm-1_per_GPa": 2.7, "kinetic_energy_and_motion": "Ag 77%, S 18%"}, {"frequency_cm-1": 77, "symmetry": "Bu", "allowed_in": "infrared", "gruneisen_parameter": 2.4, "slope_cm-1_per_GPa": 4.5, "kinetic_energy_and_motion": "Ag 81%"}, {"frequency_cm-1": 84, "symmetry": "Bg", "allowed_in": "Raman", "gruneisen_parameter": 1.5, "slope_cm-1_per_GPa": 3.0, "kinetic_energy_and_motion": "Ag 84%"}, {"frequency_cm-1": 89, "symmetry": "Bu", "allowed_in": "infrared", "gruneisen_parameter": 2.1, "slope_cm-1_per_GPa": 4.6, "kinetic_energy_and_motion": "Ag 48%, S 39%"}, {"frequency_cm-1": 111, "symmetry": "Au", "allowed_in": "infrared", "gruneisen_parameter": 1.8, "slope_cm-1_per_GPa": 4.7, "kinetic_energy_and_motion": "S 69%, Si 23%; shifts Si₂S₆ groups"}, {"frequency_cm-1": 116, "symmetry": "Ag", "allowed_in": "Raman", "gruneisen_parameter": 2.2, "slope_cm-1_per_GPa": 6.2, "kinetic_energy_and_motion": "S 60%, Ag 26%; turns Si₂S₆ groups"}, {"frequency_cm-1": 119, "symmetry": "Bu", "allowed_in": "infrared", "gruneisen_parameter": 0.6, "slope_cm-1_per_GPa": 1.7, "kinetic_energy_and_motion": "Ag 49%, S 38%"}, {"frequency_cm-1": 121, "symmetry": "Au", "allowed_in": "infrared", "gruneisen_parameter": 0.6, "slope_cm-1_per_GPa": 1.8, "kinetic_energy_and_motion": "S 44%, Ag 42%"}, {"frequency_cm-1": 129, "symmetry": "Bg", "allowed_in": "Raman", "gruneisen_parameter": 1.6, "slope_cm-1_per_GPa": 4.9, "kinetic_energy_and_motion": "S 66%, Ag 23%; turns Si₂S₆ groups"}, {"frequency_cm-1": 138, "symmetry": "Au", "allowed_in": "infrared", "gruneisen_parameter": 2.1, "slope_cm-1_per_GPa": 7.1, "kinetic_energy_and_motion": "S 58%, Si 24%, Ag 18%; shifts Si₂S₆ groups"}, {"frequency_cm-1": 141, "symmetry": "Bu", "allowed_in": "infrared", "gruneisen_parameter": 1.9, "slope_cm-1_per_GPa": 6.6, "kinetic_energy_and_motion": "S 51%, Si 26%, Ag 23%; shifts Si₂S₆ groups"}, {"frequency_cm-1": 146, "symmetry": "Ag", "allowed_in": "Raman", "gruneisen_parameter": 1.3, "slope_cm-1_per_GPa": 4.8, "kinetic_energy_and_motion": "S 65%, Si 20%, Ag 15%; turns Si₂S₆ groups"}, {"frequency_cm-1": 152, "symmetry": "Bu", "allowed_in": "infrared", "gruneisen_parameter": 1.2, "slope_cm-1_per_GPa": 4.6, "kinetic_energy_and_motion": "S 93%; bends Si₂S₆ groups"}, {"frequency_cm-1": 157, "symmetry": "Au", "allowed_in": "infrared", "gruneisen_parameter": 1.0, "slope_cm-1_per_GPa": 3.8, "kinetic_energy_and_motion": "S 87%; bends Si₂S₆ groups"}, {"frequency_cm-1": 161, "symmetry": "Bg", "allowed_in": "Raman", "gruneisen_parameter": 1.8, "slope_cm-1_per_GPa": 7.0, "kinetic_energy_and_motion": "S 82%; turns Si₂S₆ groups"}, {"frequency_cm-1": 164, "symmetry": "Ag", "allowed_in": "Raman", "gruneisen_parameter": 1.9, "slope_cm-1_per_GPa": 7.4, "kinetic_energy_and_motion": "S 83%"}, {"frequency_cm-1": 165, "symmetry": "Bg", "allowed_in": "Raman", "gruneisen_parameter": 1.6, "slope_cm-1_per_GPa": 6.2, "kinetic_energy_and_motion": "S 66%, Si 24%; turns Si₂S₆ groups"}, {"frequency_cm-1": 183, "symmetry": "Ag", "allowed_in": "Raman", "gruneisen_parameter": 0.92, "slope_cm-1_per_GPa": 4.1, "kinetic_energy_and_motion": "S 87%; bends Si₂S₆ groups"}, {"frequency_cm-1": 184, "symmetry": "Bg", "allowed_in": "Raman", "gruneisen_parameter": 0.93, "slope_cm-1_per_GPa": 4.1, "kinetic_energy_and_motion": "S 90%; bends Si₂S₆ groups"}, {"frequency_cm-1": 185, "symmetry": "Au", "allowed_in": "infrared", "gruneisen_parameter": 1.1, "slope_cm-1_per_GPa": 4.9, "kinetic_energy_and_motion": "S 89%; bends Si₂S₆ groups"}, {"frequency_cm-1": 199, "symmetry": "Bu", "allowed_in": "infrared", "gruneisen_parameter": 0.79, "slope_cm-1_per_GPa": 3.8, "kinetic_energy_and_motion": "S 91%; bends Si₂S₆ groups"}, {"frequency_cm-1": 204, "symmetry": "Bg", "allowed_in": "Raman", "gruneisen_parameter": -0.21, "slope_cm-1_per_GPa": -1.0, "kinetic_energy_and_motion": "S 74%, Si 18%; bends Si₂S₆ groups"}, {"frequency_cm-1": 205, "symmetry": "Ag", "allowed_in": "Raman", "gruneisen_parameter": -0.17, "slope_cm-1_per_GPa": -0.8, "kinetic_energy_and_motion": "S 73%, Si 19%; bends Si₂S₆ groups"}, {"frequency_cm-1": 245, "symmetry": "Au", "allowed_in": "infrared", "gruneisen_parameter": 0.89, "slope_cm-1_per_GPa": 5.2, "kinetic_energy_and_motion": "S 87%; bends Si₂S₆ groups"}, {"frequency_cm-1": 245, "symmetry": "Ag", "allowed_in": "Raman", "gruneisen_parameter": 1.0, "slope_cm-1_per_GPa": 5.9, "kinetic_energy_and_motion": "S 85%; bends Si₂S₆ groups"}, {"frequency_cm-1": 249, "symmetry": "Bu", "allowed_in": "infrared", "gruneisen_parameter": 1.01, "slope_cm-1_per_GPa": 6.1, "kinetic_energy_and_motion": "S 85%; bends Si₂S₆ groups"}, {"frequency_cm-1": 253, "symmetry": "Bg", "allowed_in": "Raman", "gruneisen_parameter": 0.99, "slope_cm-1_per_GPa": 6.0, "kinetic_energy_and_motion": "S 85%; bends Si₂S₆ groups"}, {"frequency_cm-1": 259, "symmetry": "Au", "allowed_in": "infrared", "gruneisen_parameter": 0.62, "slope_cm-1_per_GPa": 3.9, "kinetic_energy_and_motion": "S 87%; bends Si₂S₆ groups"}, {"frequency_cm-1": 268, "symmetry": "Bu", "allowed_in": "infrared", "gruneisen_parameter": 0.73, "slope_cm-1_per_GPa": 4.7, "kinetic_energy_and_motion": "S 90%; bends Si₂S₆ groups"}, {"frequency_cm-1": 269, "symmetry": "Au", "allowed_in": "infrared", "gruneisen_parameter": 0.91, "slope_cm-1_per_GPa": 5.9, "kinetic_energy_and_motion": "S 91%; bends Si₂S₆ groups"}, {"frequency_cm-1": 270, "symmetry": "Bu", "allowed_in": "infrared", "gruneisen_parameter": 0.99, "slope_cm-1_per_GPa": 6.5, "kinetic_energy_and_motion": "S 91%; bends Si₂S₆ groups"}, {"frequency_cm-1": 277, "symmetry": "Ag", "allowed_in": "Raman", "gruneisen_parameter": 0.47, "slope_cm-1_per_GPa": 3.1, "kinetic_energy_and_motion": "S 78%, Si 17%; bends Si₂S₆ groups"}, {"frequency_cm-1": 278, "symmetry": "Bg", "allowed_in": "Raman", "gruneisen_parameter": 0.38, "slope_cm-1_per_GPa": 2.5, "kinetic_energy_and_motion": "S 76%, Si 23%; bends Si₂S₆ groups"}, {"frequency_cm-1": 281, "symmetry": "Bg", "allowed_in": "Raman", "gruneisen_parameter": 0.66, "slope_cm-1_per_GPa": 4.5, "kinetic_energy_and_motion": "S 83%; bends Si₂S₆ groups"}, {"frequency_cm-1": 284, "symmetry": "Ag", "allowed_in": "Raman", "gruneisen_parameter": 0.44, "slope_cm-1_per_GPa": 3.0, "kinetic_energy_and_motion": "S 77%, Si 22%; bends Si₂S₆ groups"}, {"frequency_cm-1": 377, "symmetry": "Au", "allowed_in": "infrared", "gruneisen_parameter": 0.22, "slope_cm-1_per_GPa": 2.0, "kinetic_energy_and_motion": "S 94%; stretches Si–S"}, {"frequency_cm-1": 377, "symmetry": "Bu", "allowed_in": "infrared", "gruneisen_parameter": 0.23, "slope_cm-1_per_GPa": 2.1, "kinetic_energy_and_motion": "S 94%; stretches Si–S"}, {"frequency_cm-1": 393, "symmetry": "Ag", "allowed_in": "Raman", "gruneisen_parameter": 0.37, "slope_cm-1_per_GPa": 3.5, "kinetic_energy_and_motion": "Si 51%, S 49%; stretches Si–S antisymmetrically"}, {"frequency_cm-1": 394, "symmetry": "Bg", "allowed_in": "Raman", "gruneisen_parameter": 0.37, "slope_cm-1_per_GPa": 3.6, "kinetic_energy_and_motion": "Si 52%, S 48%; stretches Si–S antisymmetrically"}, {"frequency_cm-1": 402, "symmetry": "Bg", "allowed_in": "Raman", "gruneisen_parameter": 0.3, "slope_cm-1_per_GPa": 2.9, "kinetic_energy_and_motion": "S 100%; stretches Si–S symmetrically"}, {"frequency_cm-1": 405, "symmetry": "Ag", "allowed_in": "Raman", "gruneisen_parameter": 0.31, "slope_cm-1_per_GPa": 3.1, "kinetic_energy_and_motion": "S 100%; stretches Si–S symmetrically"}, {"frequency_cm-1": 485, "symmetry": "Au", "allowed_in": "infrared", "gruneisen_parameter": 0.51, "slope_cm-1_per_GPa": 6.0, "kinetic_energy_and_motion": "Si 59%, S 41%; stretches Si–S"}, {"frequency_cm-1": 486, "symmetry": "Bu", "allowed_in": "infrared", "gruneisen_parameter": 0.54, "slope_cm-1_per_GPa": 6.3, "kinetic_energy_and_motion": "Si 59%, S 41%; stretches Si–S"}, {"frequency_cm-1": 518, "symmetry": "Bu", "allowed_in": "infrared", "gruneisen_parameter": 0.23, "slope_cm-1_per_GPa": 2.9, "kinetic_energy_and_motion": "Si 61%, S 39%; stretches Si–S"}, {"frequency_cm-1": 518, "symmetry": "Au", "allowed_in": "infrared", "gruneisen_parameter": 0.25, "slope_cm-1_per_GPa": 3.1, "kinetic_energy_and_motion": "Si 61%, S 39%; stretches Si–S"}, {"frequency_cm-1": 542, "symmetry": "Ag", "allowed_in": "Raman", "gruneisen_parameter": 0.47, "slope_cm-1_per_GPa": 6.1, "kinetic_energy_and_motion": "Si 64%, S 36%; stretches Si–S"}, {"frequency_cm-1": 543, "symmetry": "Bg", "allowed_in": "Raman", "gruneisen_parameter": 0.44, "slope_cm-1_per_GPa": 5.8, "kinetic_energy_and_motion": "Si 65%, S 35%; stretches Si–S"}, {"frequency_cm-1": 550, "symmetry": "Ag", "allowed_in": "Raman", "gruneisen_parameter": 0.51, "slope_cm-1_per_GPa": 6.8, "kinetic_energy_and_motion": "Si 62%, S 38%; stretches Si–S"}, {"frequency_cm-1": 551, "symmetry": "Bu", "allowed_in": "infrared", "gruneisen_parameter": 0.52, "slope_cm-1_per_GPa": 6.9, "kinetic_energy_and_motion": "Si 64%, S 36%; stretches Si–S antisymmetrically"}, {"frequency_cm-1": 551, "symmetry": "Bg", "allowed_in": "Raman", "gruneisen_parameter": 0.55, "slope_cm-1_per_GPa": 7.3, "kinetic_energy_and_motion": "Si 63%, S 37%; stretches Si–S"}, {"frequency_cm-1": 591, "symmetry": "Au", "allowed_in": "infrared", "gruneisen_parameter": 0.42, "slope_cm-1_per_GPa": 6.0, "kinetic_energy_and_motion": "Si 62%, S 38%; stretches Si–S antisymmetrically"}], "bulk_modulus_GPa": 41, "percent_change_of_axes_for_1_percent_of_volume": {"a": 0.34, "b": 0.23, "c": 0.51}}, "ground_state": {"method": "r²SCAN", "program": "dft", "energy_above_hull_meV_per_atom": 3, "magnetic_order": "none"}, "notes_on_the_results": {"notes": ["A separate calculation of its harmonic spectrum, by frozen waves, found no imaginary mode at its own wavevectors.", "The remaining notes are on the crystal's structure and ground state.", "Learned potentials relaxed some other structures of this formula and put them higher, and DFT didn't calculate them, so one may still be lower."]}, "run_times": {"this_property": ["r²SCAN relaxation in a fixed cell, 7 runs (24 atoms, 72 k-points): from 21 s (2 steps) to 42 s (6 steps) on 16 vCPUs (AMD EPYC), summing to 3.7 min.", "r²SCAN DFPT Γ-point phonons with their ground state, 3 runs (24 atoms, 36 k-points): 79 s to 2.6 min each on 16 vCPUs, summing to 5.7 min.", "Together these used 2.5 vCPU-hours."]}}